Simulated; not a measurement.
{"step": "CCHCH(O)CH2CC* → CCCH2CH(O)CC* + H*", "face": "W(110)", "about": "Part of a network of reactions for the thermal atomic layer deposition of W on itself. The slab was cut from the crystal at rev-vdW-DF2's lattice (a = 3.172 Å), and is 6.7 Å thick, with its lowest 50% of atoms held. In rev-vdW-DF2's tests of this slab with Cl, CO and an adatom, a finer k-mesh than the energies' moved an energy of adsorption by up to 0.04 eV (2.1%), a wider cell (where the site was the same) by 0.010 eV (0.5%), and more held layers by 0.02 eV (0.8%), where the percentages are of those energies' mean size.", "method": "Plane-wave PAW DFT in our DFT code. rev-vdW-DF2 made the structures and vibrations, from starts that learned potentials proposed, and r²SCAN+rVV10, optB88-vdW and RPBE are single points on those structures. optB88-vdW is close kin to rev-vdW-DF2, so their agreement shows little, and RPBE has no dispersion, so it binds large fragments too weakly. A star marks what is adsorbed. Each fragment is alone in its cell on a clean face, where a film that grows is crowded and rough. Energies are electronic, with no zero-point energy unless they say so. The slab is W64, with its lowest 32 atoms held, in a cell of 1.14 nm² by 22.5 Å, with a dipole correction. Its k-mesh is 3×3 for structures and 3×3 for energies, which are extrapolated from a Gaussian smearing of 0.2 eV. Each energy had a search for lower electronic states. rev-vdW-DF2's also tested for a magnet, and the other methods have spin only where it found one. Wavenumbers are with the slab held still, so by the reduced mass the stretch of a bond to one of its atoms is too low, by up to about half where that atom is much the lighter. Reactants and products are each at their lowest found, and apart, from runs that aren't among those timed here. Atoms count as bonded within 1.22 times the sum of their covalent radii plus 0.1 Å, and hollows of different stacking aren't told apart.", "search": "The learned potential PET-MAD began 18 scans and 40 guesses with the bonds half made, and refined the lowest, which it also tried at 24 other places. Another learned potential climbed from 32 copies of the lowest tops. DFT tried 3 of the lowest paths, and a lower one may exist. Moves between sites and conformers are taken to be faster than the step. One calculator jumped between all these structures, which is the likely cause of any warning on its trajectory's energy.", "known_errors": ["Against 15 barriers of small molecules on Ru, Rh, Ir and NiAl, derived from measurements (three are those of functionals that match molecular beams, one of them RPBE), the mean absolute error was 0.41 eV (46% of the mean size) in rev-vdW-DF2, 0.50 (55%) in r²SCAN+rVV10, 0.35 (39%) in optB88-vdW and 0.16 (18%) in RPBE. On average rev-vdW-DF2 put the 7 from the gas 0.56 eV (77%) too low, the 5 splittings on the surface 0.29 eV (31%) too low and the 3 recombinations 0.28 eV (22%) too high. In rev-vdW-DF2, 29 differences between them of over 0.2 eV (0.87 on average) were 58% off, and 86% had the right sign. So rev-vdW-DF2 missed our pass mark (0.2 eV and 25%, with differences under 50% off and 85% right in sign). RPBE met it. Trends between faces are barely tested. No measured case had a halogen, a precursor or a large ligand, or was on Mo or a silicide.", "A random 162 steps were searched again on PET-MAD alone, about three times as hard and from another seed. In rev-vdW-DF2 its top was over 0.1 eV lower (about 14% of a typical barrier) in 24, and that much higher in 11. Only 10 of the lower ones were converged saddles that lead to the products, and those were at most 0.5 eV lower.", "As a test of the program alone, VASP made r²SCAN+rVV10 single points on the same structures for 1099 steps of smaller fragments without spin. Its barriers differed from our DFT code's by a mean 0.004 eV (0.6% of their mean size), and by at most 0.03."], "outcome": "The top is a saddle that was converged on DFT's forces, with a negative curvature along its mode. DFT relaxations from its two sides gave the structures before and after it. Those could stop at 0.05 eV/Å, so either may be a shelf and no true minimum.", "top_above_the_reactants_eV": {"rev-vdW-DF2": 0.87, "r²SCAN+rVV10": 0.89, "optB88-vdW": 0.93, "RPBE": 0.82, "range": "0.11 eV, 13% of their mean size (0.06 eV without RPBE)"}, "reaction_energy_eV": {"rev-vdW-DF2": -0.2, "r²SCAN+rVV10": -0.37, "optB88-vdW": -0.11, "RPBE": -0.15, "range": "0.26 eV, 125% of their mean size (0.26 eV without RPBE)", "signs": "agree"}, "rates": {"about": "By transition-state theory, at kT/h over the highest in free energy of the top and the two sides, with no tunnelling, diffusion or count of equivalent paths. Where two fragments meet, a constant is per site, and is to be multiplied by both coverages. The adsorbate's atoms vibrate harmonically on a rigid slab, with imaginary modes and those under 50 cm⁻¹ raised to that, which understates the entropy of what is loosely bound.", "°C": [200, 300, 400], "forward": {"rev-vdW-DF2_zero_point_change_to_the_top_eV": -0.15, "rev-vdW-DF2_prefactor_over_the_top_at_300_°C_per_s": "1.6e+13", "log10_rate_constant_per_s": {"rev-vdW-DF2": [5.5, 6.9, 7.9], "r²SCAN+rVV10": [5.3, 6.8, 7.8], "optB88-vdW": [4.9, 6.4, 7.5], "RPBE": [6.0, 7.4, 8.3], "range": [1.1, 1.0, 0.8], "range_without_RPBE": [0.6, 0.5, 0.4]}}, "backward": {"rev-vdW-DF2_zero_point_change_to_the_top_eV": -0.04, "rev-vdW-DF2_prefactor_over_the_top_at_300_°C_per_s": "1.8e+13", "log10_rate_constant_per_s": {"rev-vdW-DF2": [2.2, 4.2, 5.6], "r²SCAN+rVV10": [0.2, 2.6, 4.2], "optB88-vdW": [2.6, 4.5, 5.9], "RPBE": [3.3, 5.1, 6.4], "range": [3.1, 2.5, 2.2], "range_without_RPBE": [2.4, 1.9, 1.7]}}}, "in_rev-vdW-DF2": {"apart": {"CCHCH(O)CH2CC*": "C to 3 W (×3); O to 2 W; C to 1 W", "CCCH2CH(O)CC*": "C to 3 W (×3); O to 2 W; C to 2 W", "H*": "H to 3 W"}, "along_the_path": {"before": {"eV_against_the_top_on_the_structures_mesh": -0.14, "parting_C9–H10_Å": 1.2, "bonded": "C to 3 W (×3); O to 1 W; C to 2 W; H to 1 W"}, "top": {"eV_against_the_top_on_the_structures_mesh": 0.0, "parting_C9–H10_Å": 1.55, "bonded": "C to 3 W (×3); O to 1 W; C to 2 W; H to 1 W"}, "after": {"eV_against_the_top_on_the_structures_mesh": -1.05, "parting_C9–H10_Å": 2.95, "bonded": "C to 3 W (×3); O to 1 W; C to 2 W; H to 3 W"}}, "at_the_top": {"bonds_to_the_slab_Å": {"C1–W(s)": [2.02, 2.18, 2.2], "C2–W(s)": [2.2, 2.29, 2.45], "O8–W(s)": [1.94], "C9–W(s)": [2.19, 2.33], "H10–W(s)": [1.8], "C11–W(s)": [2.01, 2.26, 2.42]}, "own_bonds_Å": {"C1–C2": 1.42, "C2–C3": 1.53, "C3–C6": 1.54, "C6–O8": 1.43, "C6–C9": 1.51, "C9–C11": 1.37}, "bader_charge_e": -3.07, "bader_charges_e": {"C1": -0.91, "C2": -0.55, "C3": 0.06, "C6": 0.54, "O8": -1.04, "C9": -0.41, "C11": -0.73}, "work_function_eV": {"clean": 5.02, "with_it": 4.59}, "d_band_centre_of_the_bonded_atoms_when_clean_eV": 0.0, "largest_move_of_a_slab_atom_Å": 0.29, "wavenumbers_cm-1": "858i 158 206 243 306 353 361 390 414 433 475 483 521 547 629 670 735 820 866 935 958 992 1151 1197 1245 1262 1283 1393 1449 1741 2907 2930 2977", "structure_Å": "C1 0.00 0.00 1.33; C2 -1.21 0.69 1.60; C3 -1.92 0.67 2.96; H4 -1.70 1.59 3.52; H5 -1.59 -0.19 3.55; C6 -3.45 0.60 2.77; H7 -3.95 0.68 3.75; O8 -3.88 -0.63 2.17; C9 -3.89 1.68 1.81; H10 -5.39 1.26 1.75; C11 -3.64 2.98 1.47; W(s) -1.45 -0.89 -0.03; W(s) 0.37 1.76 0.07; W(s) 1.34 -0.87 0.10; W(s) -2.36 1.76 0.06; W(s) -4.17 -0.91 0.28; W(s) -5.16 1.76 0.03; W(s) -3.28 4.36 0.06"}}, "run_times": ["a search for a fragment's poses with the learned potential PET-MAD (75 atoms): 482 s on 16 vCPUs (AMD EPYC).", "a search for a step's saddles with the learned potential PET-MAD (75 atoms): 463 s on 16 vCPUs (Intel Xeon).", "rev-vdW-DF2 search for a saddle and its ends in our DFT code, with the learned potential PET-MAD choosing the steps (75 atoms): 1,355 s on 16 vCPUs (Intel Xeon).", "rev-vdW-DF2 relaxation of a slab in our DFT code (64 atoms): 78 s on 16 vCPUs (Intel Xeon).", "rev-vdW-DF2 single point on a slab in our DFT code, with a search for lower electronic states, 3 runs (64 to 75 atoms): 35 to 491 s each on 16 vCPUs (AMD EPYC, Intel Xeon).", "r²SCAN+rVV10 single point on a slab in our DFT code, with a search for lower electronic states, 2 runs (64 to 75 atoms): 196 to 326 s each on 16 vCPUs (Intel Xeon).", "optB88-vdW single point on a slab in our DFT code, with a search for lower electronic states, 2 runs (64 to 75 atoms): 75 to 89 s each on 16 vCPUs (AMD EPYC, Intel Xeon).", "RPBE single point on a slab in our DFT code, with a search for lower electronic states, 2 runs (64 to 75 atoms): 36 to 48 s each on 16 vCPUs (AMD EPYC).", "searches for saddles and their ends with a learned potential, and not DFT (75 atoms): 22 s on one shared H100.", "rev-vdW-DF2 force constants of an adsorbate by finite differences in our DFT code, 2 runs (75 atoms): 1,126 to 3,526 s each on 16 vCPUs (AMD EPYC, Intel Xeon)."]}